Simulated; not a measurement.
{"formula": "Nb2AlC", "space_group": "P6_3/mmc", "property": "surface energy and work function", "of": {"face": "(1 0 -1 1)", "terminations": ["C, with Al at 0.22 Å beneath it as cut", "Al, with Nb at 0.46 Å beneath it as cut"]}, "method": {"name": "r²SCAN on a slab", "program": "dft", "known_error": "In our r²SCAN tests, work functions were 0.2 eV too low on average and up to 0.7 (37 faces of 16 crystals), and five elements' mean surface energies within 21% of measurement; compounds' are untested."}, "notes": ["The surface stress is rough: in our test on one face of a metal, it went from 0.8 to 1.9 N/m with the mesh and the thickness.", "The cut breaks 24.9 Nb–Nb (3.07 to 3.10 Å), 11.3 Nb–C (2.18 Å), 9.1 Al–Al (3.10 Å) and 9.1 Nb–Al (2.87 Å) bonds per nm², for the two new faces together.", "The slab's two sides differ, so its energy and stress are their means, and any pair of numbers is in the order of the terminations.", "The slab is bare and stoichiometric. A learned potential (PET-OMat) chose its cut and starting positions, from which r²SCAN relaxed it, with its middle held. A reconstruction may have been missed, and no other thickness was tried."], "values": {"mean_surface_energy_J_per_m2": 2.47, "work_function_eV": [4.52, 4.06], "mean_tensile_surface_stress_averaged_over_directions_N_per_m": 1.3, "outer_atoms_move_out_from_slab_middle_A": [{"C": -0.17}, {"Al": -0.24}]}, "structure": {"cell": {"a": 3.104, "c": 13.956}, "sites": [["Nb", "4f", "1/3", "2/3", 0.5894], ["Al", "2c", "1/3", "2/3", 0.25], ["C", "2a", 0, 0, 0]], "relaxed_in": "r²SCAN", "starting_structure": "a calculated one from the Materials Project", "slab": {"atoms": 32, "thickness_A": 10.6, "surface_cell": {"a": 3.1, "b": 14.3, "gamma": 83.8}}}, "ground_state": {"method": "r²SCAN", "program": "dft", "energy_above_hull_meV_per_atom": 1, "magnetic_order": "none"}, "notes_on_the_results": {"notes": ["Another cut of this face gives 2.39 J/m²."]}, "run_times": {"this_property": ["The learned potential PET-OMat, first guess at the structure, which DFT may not use (8 atoms): 9 s on 4 vCPUs (AMD EPYC).", "The learned potential PET-OMat, screening and relaxations of candidate slabs, 3 runs (at most 112 atoms): from 49 s (1 face) to 3.7 min (13 faces) on 16 vCPUs, summing to 5.8 min.", "r²SCAN relaxation in a fixed cell (8 atoms, 144 k-points, cell with vacuum, 4 steps): 19 s on 4 vCPUs (AMD EPYC).", "r²SCAN relaxation in a fixed cell, 4 runs (cell with vacuum): from 2.6 min (32 atoms, 36 k-points, 6 steps) to 5.3 min (32 atoms, 36 k-points, 5 steps) on 16 vCPUs, summing to 16 min.", "r²SCAN single point, 4 runs (8 atoms): from 7 s (1,620 k-points) to 69 s (1,800 k-points) on 4 vCPUs (AMD EPYC), summing to 2.2 min.", "r²SCAN single point, 6 runs: from 20 s (16 atoms, 900 k-points) to 2.9 min (32 atoms, 72 k-points, cell with vacuum) on 16 vCPUs, summing to 8.3 min.", "Together these used 8.3 vCPU-hours.", "These runs were for 5 cuts of its faces together."]}}